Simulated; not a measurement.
{"formula": "BaFe12O19", "space_group": "P6_3/mmc", "property": "relaxed structure and ground state", "method": {"name": "PBEsol", "program": "dft", "in_general": "The crystal is relaxed with density functional theory in a plane-wave PAW code, using PBEsol, a GGA functional, with spin. DFT starts from a learned potential's guess (PET-MAD or PET-OMat) where that lies near the starting structure, and from the starting structure too where the guess goes far. A few collinear magnetic orders are tried wherever a moment survives, and the relaxation keeps the starting symmetry unless such an order lowers it. All this is at 0 K, for perfectly ordered crystals, without zero-point energy, spin–orbit coupling, a Hubbard U or long-range dispersion forces.", "caveats": ["The ground state's runs didn't search the filling of the open d or f shell, so a state of lower energy, perhaps with a gap, may have been missed."]}, "values": {"volume_Å3_per_atom": 9.42, "density_g_per_cm3": 6.12, "formation_energy_eV_per_atom": -1.418, "band_gap_eV": 0.0, "magnetic_order": "ferrimagnetic", "net_spin_moment_μB_per_formula_unit": 16.35, "largest_atomic_spin_moment_μB": 3.08}, "structure": {"cell": {"a": 5.606, "c": 22.159}, "sites": [["Ba", "2c", "1/3", "2/3", 0.25], ["Fe", "2a", 0, 0, 0], ["Fe", "2b", 0, 0, 0.25], ["Fe", "4f", "1/3", "2/3", 0.5255], ["Fe", "4f", "1/3", "2/3", 0.6921], ["Fe", "12k", 0.1649, 0.3298, 0.1084], ["O", "4e", 0, 0, 0.1537], ["O", "4f", "1/3", "2/3", 0.06], ["O", "6h", 0.8126, 0.6252, 0.25], ["O", "12k", 0.1506, 0.3012, 0.5548], ["O", "12k", 0.4984, -0.0032, 0.1501]], "relaxed_in": "PBEsol", "starting_structure": "a measured one from the Crystallography Open Database", "before_relaxation": {"space_group": "P6_3/mmc", "cell": {"a": 5.865, "c": 23.099}, "sites": [["Ba", "2c", "1/3", "2/3", 0.25], ["Fe", "2a", 0, 0, 0], ["Fe", "2b", 0, 0, 0.25], ["Fe", "4f", "1/3", "2/3", 0.528], ["Fe", "4f", "1/3", "2/3", 0.6897], ["Fe", "12k", 0.1666, 0.3332, 0.1083], ["O", "4e", 0, 0, 0.1519], ["O", "4f", "1/3", "2/3", 0.0555], ["O", "6h", 0.812, 0.624, 0.25], ["O", "12k", 0.159, 0.318, 0.5523], ["O", "12k", 0.5, 0, 0.1493]]}}, "measured": ["Measured at an unlisted temperature: a = 5.865 Å and c = 23.099 Å (Collomb et al., Journal of Magnetism and Magnetic Materials, 1986; COD 1008328). The relaxed volume is 12.4% smaller. In the measured cell, the relaxed fractional coordinates put every atom within 0.11 Å of its measured place."], "notes_on_the_results": {"notes": ["Relaxed BaFe₁₂O₁₉: space group P6_3/mmc, 64 atoms in the primitive cell, 9.42 Å³ per atom, 6.12 g/cm³", "Neighbours: Ba has 12 O (6 at 2.73 and 6 at 2.81 Å) [BaO₁₂ anticuboctahedron]. Fe1, Fe4 and Fe5 have 6 O at 1.86 to 1.96 Å [FeO₆ octahedron, angles 80 to 98°]. Fe2 has 5 O (3 at 1.82 and 2 at 2.13 Å) [FeO₅ trigonal bipyramid]. Fe3 has 4 O at 1.89 Å [FeO₄ tetrahedron]. O1 has 4 Fe (3 at 1.89 and 1 at 2.13 Å). O2 and O4 have 4 Fe at 1.89 to 1.96 Å. O3 has 3 Fe (1 at 1.82 and 2 at 1.91 Å) and 2 Ba at 2.81 Å. O5 has 3 Fe (2 at 1.86 and 1 at 1.88 Å) and 1 Ba at 2.73 Å. The shortest Fe–Fe distance is 2.57 Å and Ba–Fe 3.24 Å.", "Formation energy: −1.418 eV per atom, from bcc Ba (space group Im-3m), hcp Fe (space group P6_3/mmc, antiferromagnetic in PBEsol, unlike the real metal; PBEsol puts this form 37 meV per atom lower than bcc Fe) and O₂ molecules.", "Magnetism: undecided, since the lowest states are too close to rank with confidence. One has a net moment of 3.9 μB per formula unit, and the results here are for another, which is ferrimagnetic, with a net moment of 16.35 μB per formula unit (μ₀M = 0.632 T). Spins are parallel out to 3.43 Å, and opposed in all of the Fe2–Fe4 pairs at 3.48 Å and in all of the Fe2–Fe5 pairs at 3.52 Å. The moments within atomic spheres, whose radii are about 0.4 of each atom's shortest bond and so grow with it, are Fe1 0.97, Fe2 −2.64, Fe3 3.08, Fe4 1.17, Fe5 1.08, O2 0.08, O3 −0.08, O4 0.10, O5 0.11 μB.", "This is the lowest state found from 89 collinear starts. On the structure relaxed from parallel spins, rougher runs with fewer k-points give the states these energies in meV per Fe, by the share of pairs that are opposed: this order (none of Fe4–Fe4 at 2.59 Å, none of Fe1–Fe5 at 2.88 Å, none of Fe1–Fe3 at 3.29 Å, none of Fe3–Fe5 at 3.35 Å, none of Fe4–Fe5 at 3.36 Å and all of Fe2–Fe4 at 3.49 Å), −9.4; none of Fe4–Fe4 at 2.59 Å, half of Fe1–Fe5 at 2.88 Å, half of Fe1–Fe3 at 3.29 Å, all of Fe3–Fe5 at 3.35 Å, none of Fe4–Fe5 at 3.36 Å and all of Fe2–Fe4 at 3.49 Å, −6.0; none of Fe4–Fe4 at 2.59 Å, none of Fe1–Fe5 at 2.88 Å, none of Fe1–Fe3 at 3.29 Å, none of Fe3–Fe5 at 3.35 Å, half of Fe4–Fe5 at 3.36 Å and all of Fe2–Fe4 at 3.49 Å, −5.7; parallel, 0; all of Fe4–Fe4 at 2.59 Å, none of Fe1–Fe5 at 2.88 Å, none of Fe1–Fe3 at 3.29 Å, none of Fe3–Fe5 at 3.35 Å, none of Fe4–Fe5 at 3.36 Å and half of Fe2–Fe4 at 3.49 Å, +2.0. With each relaxed and with the full k-points, this state lies 10.5 meV per Fe below parallel spins. The list leaves out further states, from −3.3 up.", "The Fe ions lie on a symmetry axis with their d level partly filled, and no run started from a Jahn–Teller distortion that alternates from ion to ion. So PBEsol could have missed a gap that needs such a distortion, or an order of the orbitals or charges.", "Band gap (PBEsol): none, so it is a metal. The density of states at the Fermi level, averaged over about 0.1 eV, is 0.74 per eV per atom. Its spin polarisation is 80%, in favour of the minority spin."]}, "run_times": {"this_calculation": ["The learned potential PET-OMat, first guess at the structure, which DFT may not use (64 atoms): 13 s on 4 vCPUs (Intel Xeon).", "PBEsol single point, 2 runs (64 atoms): 30 s (50 k-points, light settings) and 78 s (16 k-points, spin-polarised) on 4 vCPUs (AMD EPYC).", "PBEsol single point, 76 runs (64 atoms, spin-polarised): from 17 s (50 k-points, light settings) to 5.7 min (180 k-points) on 16 vCPUs, summing to 78 min.", "PBEsol relaxation, 8 runs (64 atoms, 98 k-points, spin-polarised): from 64 s (5 steps) to 17 min (11 steps) on 16 vCPUs, summing to 54 min.", "PBEsol single point, 7 runs (spin-polarised): from 71 s (64 atoms, 50 k-points, light settings) to 1.7 h (128 atoms, 25 k-points, light settings) on 16 vCPUs (AMD EPYC), summing to 4.9 h.", "PBEsol single point, 17 runs (64 atoms, 50 k-points, spin-polarised, light settings): 50 s to 16 min each on 32 vCPUs, summing to 2.4 h.", "PBEsol single point, with its SCF unconverged, 8 runs (spin-polarised, light settings): from 13 min to 27 min (both of those: 64 atoms, 50 k-points) on 16 vCPUs, summing to 2.5 h.", "PBEsol relaxation, with its SCF unconverged (64 atoms, 98 k-points, spin-polarised): 4.9 min on 16 vCPUs (AMD EPYC).", "PBEsol relaxation (64 atoms, 98 k-points, spin-polarised, 2 steps): 16 min on 32 vCPUs (AMD EPYC).", "PBEsol single point with band energies (64 atoms, 243 k-points, bands at 52 k-points, spin-polarised): 3.3 min on 16 vCPUs (Intel Xeon).", "Together these used 242 vCPU-hours."]}}